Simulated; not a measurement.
{"series": "Selective deposition: Ru(EtCp)₂ [bis(ethylcyclopentadienyl)ruthenium] on a layer of each inhibitor on bare Cu(110)", "what_changes": "the inhibitor", "about": "These values are gathered from the members' own records, and the series may have further members that aren't given here. A pair of members is compared in the methods that have both. The methods disagree on it if two put it in opposite orders, each by more than any stated margin, and it's otherwise too close to tell if one is within that margin. Signs are counted likewise. A percentage is null where the mean size is within the margin. Agreement between methods doesn't show that they're right.", "quantities": [{"quantity": "the whole precursor's adsorption energy on the full layer, in eV", "methods_and_checks": ["Plane-wave PAW DFT on slabs in the DFT code. Learned potentials proposed the structures, r²SCAN+rVV10 converged them, and any other method is a single point on those. Energies have no zero-point terms. Each member has the fastest of its searched reactions, by transition-state theory at 250 °C and 10 Pa, so the sort can change along the series. A product can fall back until its by-product leaves, or until a further step uses it up, which is assumed to take a second. An H atom that splits off an arriving molecule on a metal is assumed not to return. The layer is one packing in a small periodic cell, on an ideal slab, and a missing molecule repeats in every cell. A real layer has a range of gaps, and boundaries and dirt, and can spread aside to make room. A co-reactant can also change it, as by hydrolysing a silane's remaining ligands. So these numbers don't say whether a real film grows. No barrier in a layer has been checked against a measurement. Forty cases on layers were searched again, from another seed and with twice the effort. In r²SCAN+rVV10, 76 bound states moved by 0.06 eV on average (5% of the binding), and three were lower by 0.2 to 0.9 eV. 126 reactions' tops moved by 0.15 eV (13% of their mean distance from the gas's level): 12 were lower by 0.2 to 1.3 eV, and 14 higher by 0.2 to 1.0. So the fastest rate at 250 °C moved over a hundredfold on 17 of 75 faces. Both searches share their potentials and their rules for sites, and can miss the same path. These are calculated steps on ideal slabs, and no forecast of whether or where a film grows, even where the methods agree. A rule that we built on such steps called 22 of 50 published cases of selective deposition rightly (44%), where always saying “no selectivity” gets 25."], "members": [{"member": "BuSH [butanethiol]", "r²SCAN+rVV10": -0.56, "rev-vdW-DF2": -0.5, "optB88-vdW": -0.75}, {"member": "SiMe₃(NMe₂) [(dimethylamino)trimethylsilane]", "r²SCAN+rVV10": -0.84, "rev-vdW-DF2": -0.7, "optB88-vdW": -1.0}, {"member": "aniline", "r²SCAN+rVV10": -0.89, "rev-vdW-DF2": -0.76, "optB88-vdW": -1.08}], "agreement": {"margin": 0.1, "all methods": {"on_each_member's_sign": {"agree": 3, "disagree": 0}, "on_each_pair's_order": {"agree": 2, "disagree": 0, "too_close_to_tell": 1}}, "rev-vdW-DF2 against r²SCAN+rVV10": {"on_each_member's_sign": {"agree": 3, "disagree": 0}, "on_each_pair's_order": {"agree": 2, "disagree": 0, "too_close_to_tell": 1}, "mean_difference": 0.11, "mean_absolute_difference_as_percent_of_the_mean_size": 14.4, "mean_absolute_difference_in_changes_between_members_as_percent_of_their_mean_size": 24.2}, "optB88-vdW against r²SCAN+rVV10": {"on_each_member's_sign": {"agree": 3, "disagree": 0}, "on_each_pair's_order": {"agree": 2, "disagree": 0, "too_close_to_tell": 1}, "mean_difference": -0.18, "mean_absolute_difference_as_percent_of_the_mean_size": 23.6, "mean_absolute_difference_in_changes_between_members_as_percent_of_their_mean_size": 9.1}}}, {"quantity": "the energy of the fastest reaction's top on the full layer, from the reactants, in eV", "methods_and_checks": ["Plane-wave PAW DFT on slabs in the DFT code. Learned potentials proposed the structures, r²SCAN+rVV10 converged them, and any other method is a single point on those. Energies have no zero-point terms. Each member has the fastest of its searched reactions, by transition-state theory at 250 °C and 10 Pa, so the sort can change along the series. A product can fall back until its by-product leaves, or until a further step uses it up, which is assumed to take a second. An H atom that splits off an arriving molecule on a metal is assumed not to return. The layer is one packing in a small periodic cell, on an ideal slab, and a missing molecule repeats in every cell. A real layer has a range of gaps, and boundaries and dirt, and can spread aside to make room. A co-reactant can also change it, as by hydrolysing a silane's remaining ligands. So these numbers don't say whether a real film grows. No barrier in a layer has been checked against a measurement. Forty cases on layers were searched again, from another seed and with twice the effort. In r²SCAN+rVV10, 76 bound states moved by 0.06 eV on average (5% of the binding), and three were lower by 0.2 to 0.9 eV. 126 reactions' tops moved by 0.15 eV (13% of their mean distance from the gas's level): 12 were lower by 0.2 to 1.3 eV, and 14 higher by 0.2 to 1.0. So the fastest rate at 250 °C moved over a hundredfold on 17 of 75 faces. Both searches share their potentials and their rules for sites, and can miss the same path. These are calculated steps on ideal slabs, and no forecast of whether or where a film grows, even where the methods agree. A rule that we built on such steps called 22 of 50 published cases of selective deposition rightly (44%), where always saying “no selectivity” gets 25."], "members": [{"member": "BuSH [butanethiol]", "note": "Ru(EtCp)₂ → C₁₄H₁₇Ru* + H*, by C–H scission. Its top is a constrained structure, and no saddle.", "r²SCAN+rVV10": 2.92, "rev-vdW-DF2": 3.02, "optB88-vdW": 2.7}, {"member": "SiMe₃(NMe₂) [(dimethylamino)trimethylsilane]", "note": "Ru(EtCp)₂ → C₁₄H₁₇Ru* + H*, by C–H scission.", "r²SCAN+rVV10": 1.09, "rev-vdW-DF2": 1.33, "optB88-vdW": 1.13}, {"member": "aniline", "note": "Ru(EtCp)₂ → C₁₄H₁₇Ru* + H*, by C–H scission.", "r²SCAN+rVV10": 1.0, "rev-vdW-DF2": 1.24, "optB88-vdW": 0.94}], "agreement": {"margin": 0.1, "all methods": {"on_each_member's_sign": {"agree": 3, "disagree": 0}, "on_each_pair's_order": {"agree": 2, "disagree": 0, "too_close_to_tell": 1}}, "rev-vdW-DF2 against r²SCAN+rVV10": {"on_each_member's_sign": {"agree": 3, "disagree": 0}, "on_each_pair's_order": {"agree": 2, "disagree": 0, "too_close_to_tell": 1}, "mean_difference": 0.193, "mean_absolute_difference_as_percent_of_the_mean_size": 11.6, "mean_absolute_difference_in_changes_between_members_as_percent_of_their_mean_size": 7.3}, "optB88-vdW against r²SCAN+rVV10": {"on_each_member's_sign": {"agree": 3, "disagree": 0}, "on_each_pair's_order": {"agree": 2, "disagree": 0, "too_close_to_tell": 1}, "mean_difference": -0.08, "mean_absolute_difference_as_percent_of_the_mean_size": 6.4, "mean_absolute_difference_in_changes_between_members_as_percent_of_their_mean_size": 13.5}}}, {"quantity": "the whole precursor's adsorption energy on the layer with one molecule missing, in eV", "methods_and_checks": ["Plane-wave PAW DFT on slabs in the DFT code. Learned potentials proposed the structures, r²SCAN+rVV10 converged them, and any other method is a single point on those. Energies have no zero-point terms. Each member has the fastest of its searched reactions, by transition-state theory at 250 °C and 10 Pa, so the sort can change along the series. A product can fall back until its by-product leaves, or until a further step uses it up, which is assumed to take a second. An H atom that splits off an arriving molecule on a metal is assumed not to return. The layer is one packing in a small periodic cell, on an ideal slab, and a missing molecule repeats in every cell. A real layer has a range of gaps, and boundaries and dirt, and can spread aside to make room. A co-reactant can also change it, as by hydrolysing a silane's remaining ligands. So these numbers don't say whether a real film grows. No barrier in a layer has been checked against a measurement. Forty cases on layers were searched again, from another seed and with twice the effort. In r²SCAN+rVV10, 76 bound states moved by 0.06 eV on average (5% of the binding), and three were lower by 0.2 to 0.9 eV. 126 reactions' tops moved by 0.15 eV (13% of their mean distance from the gas's level): 12 were lower by 0.2 to 1.3 eV, and 14 higher by 0.2 to 1.0. So the fastest rate at 250 °C moved over a hundredfold on 17 of 75 faces. Both searches share their potentials and their rules for sites, and can miss the same path. These are calculated steps on ideal slabs, and no forecast of whether or where a film grows, even where the methods agree. A rule that we built on such steps called 22 of 50 published cases of selective deposition rightly (44%), where always saying “no selectivity” gets 25."], "members": [{"member": "BuSH [butanethiol]", "r²SCAN+rVV10": -0.79, "rev-vdW-DF2": -0.66, "optB88-vdW": -0.99}, {"member": "SiMe₃(NMe₂) [(dimethylamino)trimethylsilane]", "r²SCAN+rVV10": -1.42, "rev-vdW-DF2": -1.07, "optB88-vdW": -1.36}, {"member": "aniline", "r²SCAN+rVV10": -1.43, "rev-vdW-DF2": -1.02, "optB88-vdW": -1.41}], "agreement": {"margin": 0.1, "all methods": {"on_each_member's_sign": {"agree": 3, "disagree": 0}, "on_each_pair's_order": {"agree": 2, "disagree": 0, "too_close_to_tell": 1}}, "rev-vdW-DF2 against r²SCAN+rVV10": {"on_each_member's_sign": {"agree": 3, "disagree": 0}, "on_each_pair's_order": {"agree": 2, "disagree": 0, "too_close_to_tell": 1}, "mean_difference": 0.297, "mean_absolute_difference_as_percent_of_the_mean_size": 24.5, "mean_absolute_difference_in_changes_between_members_as_percent_of_their_mean_size": 43.7}, "optB88-vdW against r²SCAN+rVV10": {"on_each_member's_sign": {"agree": 3, "disagree": 0}, "on_each_pair's_order": {"agree": 2, "disagree": 0, "too_close_to_tell": 1}, "mean_difference": -0.04, "mean_absolute_difference_as_percent_of_the_mean_size": 7.7, "mean_absolute_difference_in_changes_between_members_as_percent_of_their_mean_size": 40.6}}}, {"quantity": "the energy of the fastest reaction's top on the layer with one molecule missing, from the reactants, in eV", "methods_and_checks": ["Plane-wave PAW DFT on slabs in the DFT code. Learned potentials proposed the structures, r²SCAN+rVV10 converged them, and any other method is a single point on those. Energies have no zero-point terms. Each member has the fastest of its searched reactions, by transition-state theory at 250 °C and 10 Pa, so the sort can change along the series. A product can fall back until its by-product leaves, or until a further step uses it up, which is assumed to take a second. An H atom that splits off an arriving molecule on a metal is assumed not to return. The layer is one packing in a small periodic cell, on an ideal slab, and a missing molecule repeats in every cell. A real layer has a range of gaps, and boundaries and dirt, and can spread aside to make room. A co-reactant can also change it, as by hydrolysing a silane's remaining ligands. So these numbers don't say whether a real film grows. No barrier in a layer has been checked against a measurement. Forty cases on layers were searched again, from another seed and with twice the effort. In r²SCAN+rVV10, 76 bound states moved by 0.06 eV on average (5% of the binding), and three were lower by 0.2 to 0.9 eV. 126 reactions' tops moved by 0.15 eV (13% of their mean distance from the gas's level): 12 were lower by 0.2 to 1.3 eV, and 14 higher by 0.2 to 1.0. So the fastest rate at 250 °C moved over a hundredfold on 17 of 75 faces. Both searches share their potentials and their rules for sites, and can miss the same path. These are calculated steps on ideal slabs, and no forecast of whether or where a film grows, even where the methods agree. A rule that we built on such steps called 22 of 50 published cases of selective deposition rightly (44%), where always saying “no selectivity” gets 25."], "members": [{"member": "BuSH [butanethiol]", "note": "Ru(EtCp)₂ → C₁₄H₁₇Ru* + H*, by C–H scission. Somewhere on its path inhibitors have moved across the face, with no barrier calculated for that.", "r²SCAN+rVV10": 1.33, "rev-vdW-DF2": 1.52, "optB88-vdW": 1.13}, {"member": "SiMe₃(NMe₂) [(dimethylamino)trimethylsilane]", "note": "Ru(EtCp)₂ → C₁₄H₁₇Ru* + H*, by C–H scission.", "r²SCAN+rVV10": -0.25, "rev-vdW-DF2": 0.16, "optB88-vdW": -0.1}, {"member": "aniline", "note": "Ru(EtCp)₂ → C₁₄H₁₇Ru* + H*, by C–H scission.", "r²SCAN+rVV10": 0.02, "rev-vdW-DF2": 0.32, "optB88-vdW": -0.01}], "agreement": {"margin": 0.1, "all methods": {"on_each_member's_sign": {"agree": 1, "disagree": 1, "too_close_to_tell": 1}, "on_each_pair's_order": {"agree": 2, "disagree": 0, "too_close_to_tell": 1}}, "rev-vdW-DF2 against r²SCAN+rVV10": {"on_each_member's_sign": {"agree": 1, "disagree": 1, "too_close_to_tell": 1}, "on_each_pair's_order": {"agree": 3, "disagree": 0}, "mean_difference": 0.3, "mean_absolute_difference_as_percent_of_the_mean_size": 56.2, "mean_absolute_difference_in_changes_between_members_as_percent_of_their_mean_size": 13.9}, "optB88-vdW against r²SCAN+rVV10": {"on_each_member's_sign": {"agree": 1, "disagree": 0, "too_close_to_tell": 2}, "on_each_pair's_order": {"agree": 2, "disagree": 0, "too_close_to_tell": 1}, "mean_difference": -0.0267, "mean_absolute_difference_as_percent_of_the_mean_size": 23.8, "mean_absolute_difference_in_changes_between_members_as_percent_of_their_mean_size": 22.2}}}]}